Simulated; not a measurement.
{"material": "amorphous Er₀.₈Ti₀.₂O₀.₉₇N₀.₄₂ on Ge", "family": "amorphous insulators on silicon, germanium and other cubic channels", "design": {"channel": "Ge", "host": "Er", "guest": "Ti", "share": 0.2, "nitrogen": 0.3}, "what": "one cell of amorphous Er₀.₈Ti₀.₂O₀.₉₇N₀.₄₂", "formula": "Er34Ti9N18O42", "method": "Quenched from the melt with the learned potential PET-MAD, which also gave the vibrations, and relaxed with its cell in r²SCAN (our DFT code). The gap with vibrations is from one snapshot, so its difference from the gap at rest is noisy. A gap is at Γ. It passes over one filled level for every 20 anions, and up to as many empty ones that are spread over fewer than ten atoms. The optical permittivity is from r²SCAN in VASP.", "check_against_measurements": {"summary": "This method failed its check, against internal photoemission from one group on 12 channels and photoemission from seven groups on silicon. Between channels, a change in the insulator's conduction edge over the channel's valence edge was 0.68 eV off (root mean square), where 0.5 was allowed and predicting no change gives 0.70. A change of insulator was 0.69 eV off for electrons, against 0.64, and 0.87 for holes, against 0.92. Without silica, both were about twice as far off as predicting no change. Against internal photoemission, the conduction edges of insulators other than silica lay 0.5 eV too low on silicon, on average, and 0.5 eV too high on germanium. Barriers for holes were 0.7 eV too high on average, and Al₂O₃'s and HfO₂'s on silicon 0.9 to 2.3 eV too high. Nine of the alloy channels weren't compared, SiGe among them. The channel's gap, which the barrier for electrons subtracts, is unchecked, as are the density, the permittivity and the bonds.", "properties": {}}, "known_limit": "Where our DFT code holds a lanthanide's 4f shell in the core, it uses pslibrary's PAW files with an added f projector. That projector was set by agreement with VASP, so a repeat in VASP isn't wholly independent.", "caveats": ["The learned potential treated Er as Y. DFT has Er with its 4f shell in the core, so the edges leave out any 4f levels.", "By our own rule, a cell is partly crystallised if its cations' strongest Bragg peak is over half a perfect crystal's. Glassy ones have 0.15 to 0.4 of it, and some lie between.", "The hybrid's gaps of these glasses can miss those of real films by about 2 eV either way. Silica's is 9.9 eV against a measured 8.9 (Afanas'ev and Stesmans, 2000)."], "quench_ps": 13.8, "partly_crystallised": false, "density_g_cm3": 7.634, "optical_permittivity_zz": 4.542, "gap_ev": {"r2scan": 2.88, "hse06": 3.727, "dielectric_dependent_pbe0": 4.233, "dielectric_dependent_pbe0_with_vibrations": 4.246}, "cations": {"Er": {"anions_around": 5.824, "median_bond_angstrom": 2.268}, "Ti": {"anions_around": 4.111, "median_bond_angstrom": 1.882}}, "largest_force_left_ev_angstrom": 0.041, "structure_from_learned_potential": {"lattice_angstrom": [[11.66, 0.0, 0.0], [0.0, 11.66, 0.0], [0.0, 0.0, 11.66]], "sites_fractional": [["N", 0.7957, 0.1397, 0.7219], ["N", 0.5404, 0.8416, 0.4649], ["O", 0.0396, 0.0266, 0.6219], ["Er", 0.7625, 0.6794, 0.1749], ["N", 0.8968, 0.2943, 0.5382], ["O", 0.2072, 0.6359, 0.4152], ["Er", 0.6746, 0.0091, 0.4506], ["O", 0.0984, 0.2879, 0.7872], ["O", 0.6441, 0.7859, 0.7386], ["Er", 0.942, 0.8555, 0.6154], ["O", 0.3339, 0.1584, 0.1939], ["N", 0.5329, 0.0275, 0.6289], ["Ti", 0.539, 0.825, 0.3054], ["Er", 0.2618, 0.9785, 0.1512], ["O", 0.4067, 0.1548, 0.4219], ["Er", 0.0266, 0.7605, 0.1014], ["O", 0.2169, 0.2693, 0.5348], ["Er", 0.2648, 0.6831, 0.2469], ["O", 0.4741, 0.4689, 0.3909], ["Er", 0.5085, 0.6541, 0.7878], ["Er", 0.0162, 0.1744, 0.1296], ["Ti", 0.7477, 0.4661, 0.8289], ["Ti", 0.0439, 0.4487, 0.248], ["N", 0.4089, 0.823, 0.2046], ["N", 0.9966, 0.4819, 0.3965], ["Er", 0.976, 0.1913, 0.6725], ["O", 0.263, 0.0417, 0.7486], ["N", 0.9398, 0.9639, 0.109], ["Ti", 0.8496, 0.2053, 0.4084], ["O", 0.6877, 0.1603, 0.078], ["Er", 0.7641, 0.3385, 0.1416], ["O", 0.1201, 0.0747, 0.2603], ["Er", 0.2911, 0.5998, 0.9711], ["O", 0.5442, 0.3255, 0.1972], ["Er", 0.5241, 0.5169, 0.2184], ["N", 0.1731, 0.3549, 0.2868], ["N", 0.1495, 0.8242, 0.7056], ["Er", 0.233, 0.1831, 0.3637], ["Er", 0.0394, 0.6696, 0.8201], ["O", 0.6053, 0.6855, 0.289], ["Er", 0.693, 0.9731, 0.7326], ["Er", 0.0029, 0.3811, 0.9337], ["Er", 0.2388, 0.696, 0.5879], ["Er", 0.225, 0.4291, 0.74], ["O", 0.6227, 0.3211, 0.8211], ["Er", 0.998, 0.9405, 0.3133], ["N", 0.1545, 0.7482, 0.9566], ["O", 0.1021, 0.5604, 0.6408], ["Er", 0.3846, 0.1709, 0.6084], ["Er", 0.292, 0.347, 0.1292], ["Er", 0.749, 0.9828, 0.1118], ["Er", 0.4961, 0.1637, 0.0943], ["O", 0.1821, 0.0137, 0.9792], ["O", 0.7434, 0.4559, 0.6643], ["O", 0.9124, 0.5092, 0.8037], ["O", 0.8698, 0.6732, 0.5404], ["O", 0.8759, 0.6812, 0.0261], ["N", 0.3929, 0.4959, 0.8349], ["O", 0.639, 0.9468, 0.2718], ["O", 0.8747, 0.2245, 0.2504], ["N", 0.5076, 0.3274, 0.5772], ["N", 0.668, 0.5842, 0.8785], ["N", 0.9127, 0.8214, 0.8033], ["O", 0.0578, 0.8369, 0.4673], ["O", 0.8993, 0.768, 0.2695], ["O", 0.9599, 0.3831, 0.1259], ["Er", 0.5291, 0.2799, 0.3833], ["N", 0.6938, 0.2028, 0.4339], ["Ti", 0.4599, 0.3504, 0.8482], ["Ti", 0.486, 0.8364, 0.0552], ["Ti", 0.4688, 0.4765, 0.5494], ["O", 0.8045, 0.3661, 0.9547], ["O", 0.552, 0.5963, 0.6065], ["Ti", 0.446, 0.9035, 0.5813], ["O", 0.7564, 0.9822, 0.9205], ["O", 0.344, 0.2769, 0.7593], ["O", 0.1524, 0.838, 0.2245], ["O", 0.8685, 0.0449, 0.4101], ["O", 0.1491, 0.2768, 0.03], ["O", 0.9463, 0.1691, 0.9465], ["O", 0.3175, 0.5125, 0.5873], ["Er", 0.178, 0.4417, 0.4637], ["Er", 0.2366, 0.1805, 0.891], ["O", 0.4347, 0.9856, 0.0304], ["N", 0.4023, 0.2707, 0.9756], ["Ti", 0.182, 0.9622, 0.6375], ["N", 0.4185, 0.7544, 0.9412], ["Er", 0.6826, 0.7235, 0.5624], ["O", 0.7112, 0.5061, 0.1838], ["Er", 0.0066, 0.6729, 0.3904], ["Er", 0.2722, 0.8707, 0.8666], ["Er", 0.7596, 0.1895, 0.9003], ["Er", 0.9131, 0.4904, 0.5959], ["N", 0.3467, 0.5375, 0.1435], ["O", 0.142, 0.5075, 0.8917], ["O", 0.7636, 0.8993, 0.5732], ["O", 0.3893, 0.7865, 0.6803], ["Er", 0.968, 0.9764, 0.9192], ["O", 0.3018, 0.9604, 0.5283], ["O", 0.0828, 0.603, 0.2073], ["Er", 0.6955, 0.2788, 0.6246], ["Er", 0.7585, 0.7553, 0.8983], ["O", 0.6522, 0.8105, 0.0672]]}, "structure_after_r2scan": {"lattice_angstrom": [[11.389, -0.044, -0.058], [-0.044, 11.392, -0.135], [-0.058, -0.135, 11.806]], "sites_fractional": [["N", 0.8019, 0.1454, 0.7272], ["N", 0.5417, 0.8432, 0.4612], ["O", 0.0402, 0.0209, 0.6336], ["Er", 0.7576, 0.6791, 0.1667], ["N", 0.9054, 0.2955, 0.5417], ["O", 0.2055, 0.6313, 0.4174], ["Er", 0.6796, 0.0115, 0.4507], ["O", 0.0999, 0.2823, 0.7929], ["O", 0.6448, 0.7897, 0.7369], ["Er", 0.9453, 0.8494, 0.6184], ["O", 0.3271, 0.1487, 0.1884], ["N", 0.543, 0.0331, 0.6273], ["Ti", 0.5383, 0.8315, 0.302], ["Er", 0.2524, 0.974, 0.146], ["O", 0.4141, 0.1507, 0.4167], ["Er", 0.0236, 0.7585, 0.1033], ["O", 0.2182, 0.2601, 0.531], ["Er", 0.2608, 0.6821, 0.2523], ["O", 0.4801, 0.4738, 0.393], ["Er", 0.507, 0.6562, 0.7851], ["Er", 0.0245, 0.1775, 0.131], ["Ti", 0.7487, 0.4665, 0.8258], ["Ti", 0.0482, 0.447, 0.2489], ["N", 0.4042, 0.8289, 0.2006], ["N", 0.992, 0.4771, 0.3919], ["Er", 0.9795, 0.1902, 0.6727], ["O", 0.2654, 0.0357, 0.7591], ["N", 0.939, 0.9579, 0.11], ["Ti", 0.856, 0.2113, 0.4076], ["O", 0.6847, 0.1687, 0.0798], ["Er", 0.7788, 0.3403, 0.1345], ["O", 0.1176, 0.0717, 0.2605], ["Er", 0.2909, 0.6002, 0.9731], ["O", 0.5046, 0.3238, 0.2015], ["Er", 0.5205, 0.5165, 0.2227], ["N", 0.1791, 0.3515, 0.2898], ["N", 0.1502, 0.8151, 0.7083], ["Er", 0.239, 0.1767, 0.3592], ["Er", 0.0391, 0.673, 0.8226], ["O", 0.6031, 0.6888, 0.279], ["Er", 0.7018, 0.9752, 0.73], ["Er", 0.0061, 0.3798, 0.9336], ["Er", 0.2391, 0.6872, 0.5887], ["Er", 0.2251, 0.4268, 0.7411], ["O", 0.6246, 0.3192, 0.8168], ["Er", 0.9955, 0.9377, 0.3135], ["N", 0.1515, 0.7532, 0.962], ["O", 0.1009, 0.5525, 0.6389], ["Er", 0.3853, 0.1717, 0.6012], ["Er", 0.301, 0.347, 0.1349], ["Er", 0.7486, 0.9885, 0.1107], ["Er", 0.491, 0.1601, 0.0935], ["O", 0.1691, 0.0194, 0.9783], ["O", 0.7425, 0.4535, 0.6627], ["O", 0.9152, 0.5082, 0.8005], ["O", 0.8694, 0.6718, 0.5399], ["O", 0.8713, 0.6822, 0.0227], ["N", 0.3909, 0.4973, 0.8348], ["O", 0.6444, 0.9531, 0.2716], ["O", 0.8828, 0.2287, 0.2499], ["N", 0.5092, 0.3251, 0.573], ["N", 0.667, 0.588, 0.8726], ["N", 0.9107, 0.8248, 0.8045], ["O", 0.0552, 0.8378, 0.4667], ["O", 0.8952, 0.7622, 0.2678], ["O", 0.966, 0.3837, 0.121], ["Er", 0.5316, 0.282, 0.3828], ["N", 0.6972, 0.2067, 0.4347], ["Ti", 0.4612, 0.35, 0.8489], ["Ti", 0.4816, 0.8372, 0.0527], ["Ti", 0.4696, 0.4764, 0.5484], ["O", 0.8065, 0.3701, 0.9534], ["O", 0.5542, 0.5973, 0.6101], ["Ti", 0.4499, 0.9056, 0.581], ["O", 0.7503, 0.9857, 0.9214], ["O", 0.3453, 0.2735, 0.758], ["O", 0.1485, 0.8359, 0.2293], ["O", 0.8731, 0.0485, 0.4115], ["O", 0.154, 0.2818, 0.0303], ["O", 0.9399, 0.1707, 0.9606], ["O", 0.3148, 0.506, 0.5888], ["Er", 0.1711, 0.4338, 0.4676], ["Er", 0.2387, 0.1819, 0.8927], ["O", 0.4193, 0.9836, 0.0207], ["N", 0.4055, 0.2698, 0.9747], ["Ti", 0.1858, 0.9576, 0.6449], ["N", 0.4163, 0.7524, 0.9366], ["Er", 0.682, 0.726, 0.5647], ["O", 0.7059, 0.5008, 0.1801], ["Er", 0.0012, 0.6717, 0.3896], ["Er", 0.27, 0.8745, 0.8745], ["Er", 0.7564, 0.1905, 0.9014], ["Er", 0.9126, 0.4907, 0.5984], ["N", 0.3447, 0.5413, 0.1426], ["O", 0.142, 0.5098, 0.8881], ["O", 0.7688, 0.9013, 0.5729], ["O", 0.3934, 0.7832, 0.6721], ["Er", 0.9701, 0.9787, 0.9264], ["O", 0.3059, 0.973, 0.5353], ["O", 0.0827, 0.6041, 0.2099], ["Er", 0.6977, 0.2747, 0.6251], ["Er", 0.7562, 0.7633, 0.8983], ["O", 0.6511, 0.8163, 0.0657]]}, "run_times": ["r²SCAN and HSE06 on the channel's crystal in our DFT code (8 atoms): 44 s on 16 vCPUs (Intel Xeon).", "melt, quench and vibrations of the glass with PET-MAD, 6 runs (103 atoms): 1,986 to 2,089 s each on 4 vCPUs (AMD EPYC).", "r²SCAN relaxation of the glass in our DFT code, 6 runs (103 atoms): 227 to 1,022 s each on 16 vCPUs (AMD EPYC, Intel Xeon).", "levels of the glass in our DFT code, once with HSE06 and twice with dielectric-dependent PBE0, 6 runs (103 atoms): 323 to 1,323 s each on 16 vCPUs (AMD EPYC, Intel Xeon).", "melt and quench of the insulator on the channel with PET-MAD, 10 runs (231 atoms): 591 to 1,296 s each on 16 vCPUs (AMD EPYC, Intel Xeon).", "r²SCAN relaxation of the stack in our DFT code, 10 runs (231 atoms): 467 to 836 s each on 16 vCPUs (AMD EPYC, Intel Xeon)."]}